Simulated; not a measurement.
{"formula": "La3Pt2", "space_group": "R-3", "property": "plasma frequency and Fermi velocity", "method": {"name": "r²SCAN", "program": "The DFT code and BoltzTraP2 26.3.1", "known_error": "In our tests on 28 metals, its plasma frequencies missed the measured ones by 13% in the median and were mostly too high, most of all in the magnets Fe and FeSn, at 1.7 and 2.6 times the measured."}, "notes": ["BoltzTraP2 interpolated the bands from 1878 irreducible k-points. The sums over the Fermi surface are at 300 K, without spin–orbit coupling. The plasma frequency is Drude's, unscreened. All electrons are taken to have one mean free path λ, which isn't calculated. Correlations that make electrons heavier are left out."], "structure": {"cell": {"a": 9.126, "c": 17.44}, "sites": [["La", "3a", 0, 0, 0], ["La", "6c", 0, 0, 0.1988], ["La", "18f", 0.0143, 0.2627, 0.5913], ["Pt", "18f", 0.0171, 0.6141, 0.5716]], "relaxed_in": "r²SCAN", "starting_structure": "a calculated one from the Materials Project"}, "values": {"plasma_frequency_eV": 2.1, "rms_fermi_velocity_1e5_m_per_s": 2.32, "resistivity_times_mean_free_path_1e-16_ohm_m2": 27.9, "lowest_plasma_frequency_eV": 2.09, "highest_plasma_frequency_eV": 2.13, "resistivity_times_mean_free_path_along_best_axis_1e-16_ohm_m2": 26.8, "resistivity_times_mean_free_path_along_worst_axis_1e-16_ohm_m2": 28.5}, "ground_state": {"method": "r²SCAN", "program": "dft", "energy_above_hull_meV_per_atom": 11, "magnetic_order": "none"}, "notes_on_the_results": {"notes": ["The plasma frequency is 2.09 eV in the ab plane and 2.13 along c, with a root mean square of 2.10.", "The resistivity times λ is 28.5 × 10⁻¹⁶ Ω m² in the ab plane and 26.8 along c, with a harmonic mean of 27.9."]}, "run_times": {"this_property": ["r²SCAN single point with band energies, 11 runs (15 atoms, 5×5×5 k-mesh): from 12 s (bands at 32 k-points) to 78 s (bands at 626 k-points) on 16 vCPUs (AMD EPYC), summing to 9.2 min.", "BoltzTraP2, band interpolation and Boltzmann transport, 5 runs (15 atoms, 10 bands): from 3 s (32 irreducible k-points) to 21 s (1,878 irreducible k-points) on 4 vCPUs (AMD EPYC), summing to 35 s.", "Together these used 2.5 vCPU-hours."]}}